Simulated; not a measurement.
{"formula": "Zr3CoGa", "space_group": "C2/m", "property": "relaxed structure and formation energy", "method": {"name": "r²SCAN", "program": "dft", "known_error": "On magnetic metals in our tests, it missed measured formation enthalpies by 0.08 eV per atom and volumes by 2% on average. Its competing phases and elements may have used any of our builds. Put on one zero, their energies agreed within 0.13 meV per atom in nine of ten, but about one magnetic run in fifty ended in another state."}, "notes": ["A learned potential took the relaxation's first steps, and DFT finished it. No distortion of lower symmetry was looked for, except any that an order of spins or orbitals brings, so the crystal may be unstable against one.", "The hull is built from a list of measured and predicted phases of these elements, in the same method. Most of those were relaxed by a learned potential and then loosely by DFT, which in a few left the potential's cell as it was.", "In our tests the cohesive energies of 22 transition metals missed by 0.4 eV per atom on average, and a compound carries its elements' errors in proportion.", "The states at the Fermi level are averaged over about 0.1 eV.", "A label such as Zr1 counts that element's sites, in the structure's order.", "The formation energy is relative to ω-Zr (lower in r²SCAN than its usual form), ferromagnetic fcc Co (lower in r²SCAN than its usual form) and α-Ga.", "Our list of phases has no other structure of this formula, so none was compared.", "r²SCAN puts the magnetic metals Cr, Fe and Co too low in energy beside many of their compounds, so one that has been made can seem unstable, most of all where that element is among its competing phases. In our tests, the formation energies of CoSb, Co₂P, Zr₂Co, HfCo₂, FeGe, FeSi and Cr₃Si lay about 0.1 to 0.2 eV per atom above measured ones, but those of Pt's alloys with Cr or Fe (CrPt₃, FePt, FePt₃ and Fe₃Pt) lay about as far below.", "r²SCAN can give a metal moments that are too large, or that the real one lacks, and can choose the wrong order."], "caution": "Some of these results are doubtful; see the notes after them.", "values": {"formation_energy_eV_per_atom": -0.298, "energy_above_hull_meV_per_atom": 147, "cohesive_energy_eV_per_atom": 5.23, "band_gap_eV": 0.0, "states_at_fermi_level_per_eV_per_atom": 0.94, "unenhanced_sommerfeld_coefficient_mJ_per_K2_per_mol_of_atoms": 2.21, "density_g_per_cm3": 6.93, "volume_Å3_per_atom": 19.27, "magnetic_order": "antiferromagnetic", "kind_of_order_is_decided_in_this_method": false, "net_moment_μB_per_formula_unit": 0.0, "dimensions_of_bonding": 3, "is_polar": false, "nearest_neighbours_Å": {"Co–Co": 2.26, "Zr–Co": 2.47, "Ga–Ga": 2.5}, "neighbours": {"Zr1": "2 Co at 2.47 Å (96° apart), 2 Ga at 2.76 Å and 9 Zr at 3.09 to 3.46 Å", "Zr2": "2 Co at 2.73 Å, 4 Ga (2 at 2.99 and 2 at 3.04 Å) and 10 Zr at 3.29 to 3.76 Å", "Zr3": "4 Co (2 at 2.66 and 2 at 3.20 Å), 2 Ga at 2.92 Å and 10 Zr at 3.09 to 3.63 Å", "Co": "1 Co at 2.26 Å and 8 Zr (6 at 2.47 to 2.73 and 2 at 3.20 Å)", "Ga": "1 Ga at 2.50 Å and 8 Zr at 2.76 to 3.04 Å"}, "shortest_distances_of_other_pairs_Å": {"Co–Ga": 3.8}, "lowest_mixture_of_other_formulas": [{"formula": "Zr2Ga", "space_group": "I4/mcm", "share_of_atoms": 0.6, "formation_energy_eV_per_atom": -0.53, "structure_is_from": "the Materials Project"}, {"formula": "ZrCo", "space_group": "Pm-3m", "share_of_atoms": 0.4, "formation_energy_eV_per_atom": -0.318, "structure_is_from": "the Materials Project"}], "energy_above_that_mixture_meV_per_atom": 147}, "structure": {"cell": {"a": 9.368, "b": 5.935, "c": 7.593, "beta": 114.09}, "sites": [["Zr", "4i", 0.0122, 0, 0.2225], ["Zr", "4i", 0.293, 0, 0.6663], ["Zr", "4i", 0.3054, 0, 0.1317], ["Co", "4g", 0, 0.3098, 0], ["Ga", "4h", 0, 0.2892, 0.5]], "relaxed_in": "r²SCAN", "before_relaxation": {"source": "a calculated one from the Alexandria database", "space_group": "C2/m", "cell": {"a": 9.246, "b": 6.011, "c": 7.687, "beta": 114.78}, "sites": [["Zr", "4i", 0.0154, 0, 0.2275], ["Zr", "4i", 0.2942, 0, 0.671], ["Zr", "4i", 0.3055, 0, 0.1274], ["Co", "4g", 0, 0.302, 0], ["Ga", "4h", 0, 0.2902, 0.5]]}}, "notes_on_the_results": {"notes": ["The magnetic order is undecided, since the lowest states are too close to rank with confidence."]}, "run_times": {"relaxation_and_ground_state": ["The learned potential PET-OMat, first guess at the structure, which DFT may not use (10 atoms): 10 s on 4 vCPUs (AMD EPYC).", "r²SCAN single point, 2 runs (10 atoms): 16 s (189 k-points, light settings) and 25 s (48 k-points, spin-polarised) on 4 vCPUs (Intel Xeon).", "r²SCAN single point, 12 runs (spin-polarised): from 7 s (10 atoms, 189 k-points, light settings) to 59 s (10 atoms, 486 k-points) on 16 vCPUs, summing to 5.8 min.", "r²SCAN relaxation (10 atoms, 192 k-points, spin-polarised, 6 steps): 55 s on 16 vCPUs (Intel Xeon).", "r²SCAN single point, 5 runs (spin-polarised, light settings): from 39 s (20 atoms, 98 k-points) to 2.0 min (40 atoms, 48 k-points) on 16 vCPUs, summing to 6.5 min.", "r²SCAN single point with band energies (20 atoms, 270 k-points, bands at 198 k-points, spin-polarised): 2.5 min on 16 vCPUs (Intel Xeon).", "Together these used 4.3 vCPU-hours."]}}